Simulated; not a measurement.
{"formula": "CrFeCoGe", "space_group": "Imm2", "property": "relaxed structure and formation energy", "method": {"name": "r²SCAN", "program": "dft", "known_error": "On magnetic metals in our tests, it missed measured formation enthalpies by 0.08 eV per atom and volumes by 2% on average."}, "notes": ["A learned potential took the relaxation's first steps, and DFT finished it. No distortion of lower symmetry was looked for, except any that an order of spins or orbitals brings, so the crystal may be unstable against one.", "The hull is built from a list of measured and predicted phases of these elements, in the same method. Most of those were relaxed by a learned potential and then loosely by DFT, which in a few left the potential's cell as it was.", "In our tests the cohesive energies of 22 transition metals missed by 0.4 eV per atom on average, and a compound carries its elements' errors in proportion.", "The states at the Fermi level are averaged over about 0.1 eV.", "Our list of phases has no other structure of this formula, so none was compared.", "r²SCAN puts the magnetic metals Cr, Fe and Co too low in energy beside many of their compounds, so one that has been made can seem unstable, most of all where that element is among its competing phases. In our tests, the formation energies of CoSb, Co₂P, Zr₂Co, HfCo₂, FeGe, FeSi and Cr₃Si lay about 0.1 to 0.2 eV per atom above measured ones, but those of Pt's alloys with Cr or Fe (CrPt₃, FePt, FePt₃ and Fe₃Pt) lay about as far below.", "r²SCAN can give a metal moments that are too large, or that the real one lacks, and can choose the wrong order."], "caution": "Some of these results are doubtful; see the notes after them.", "structure": {"cell": {"a": 3.927, "b": 3.932, "c": 6.11}, "sites": [["Cr", "2a", 0, 0, 0], ["Fe", "2b", 0, 0.5, 0.2629], ["Co", "2b", 0, 0.5, 0.7515], ["Ge", "2a", 0, 0, 0.5062]], "relaxed_in": "r²SCAN", "before_relaxation": {"source": "a calculated one from the Materials Cloud three-dimensional crystals database, as copied in the data set Massive Atomic Diversity", "space_group": "F-43m", "cell": {"a": 5.636}, "sites": [["Cr", "4a", 0, 0, 0], ["Fe", "4c", 0.25, 0.25, 0.25], ["Co", "4d", 0.75, 0.75, 0.75], ["Ge", "4b", 0.5, 0.5, 0.5]]}}, "values": {"formation_energy_eV_per_atom": 0.048, "energy_above_hull_meV_per_atom": 166, "cohesive_energy_eV_per_atom": 4.14, "band_gap_eV": 0.0, "states_at_fermi_level_per_eV_per_atom": 0.39, "unenhanced_sommerfeld_coefficient_mJ_per_K2_per_mol_of_atoms": 0.92, "density_g_per_cm3": 8.43, "volume_Å3_per_atom": 11.79, "magnetic_order": "antiferromagnetic", "kind_of_order_is_decided_in_this_method": true, "net_moment_μB_per_formula_unit": 0.0, "dimensions_of_bonding": 3, "is_polar": true, "nearest_neighbours_Å": {"Cr–Fe": 2.44, "Fe–Ge": 2.46, "Co–Ge": 2.47}, "neighbours": {"Cr": "4 Fe (2 at 2.44 and 2 at 2.54 Å), 4 Co (2 at 2.48 and 2 at 2.49 Å) and 4 Ge at 2.78 Å", "Fe": "4 Cr (2 at 2.44 and 2 at 2.54 Å), 4 Ge (2 at 2.46 and 2 at 2.51 Å) and 4 Co at 2.78 Å", "Co": "4 Ge (2 at 2.47 and 2 at 2.51 Å), 4 Cr (2 at 2.48 and 2 at 2.49 Å) and 4 Fe at 2.78 Å", "Ge": "4 Fe (2 at 2.46 and 2 at 2.51 Å), 4 Co (2 at 2.47 and 2 at 2.51 Å) and 4 Cr at 2.78 Å"}, "shortest_distances_of_other_pairs_Å": {"Cr–Cr": 3.93, "Fe–Fe": 3.93, "Co–Co": 3.93, "Ge–Ge": 3.93}, "lowest_mixture_of_other_formulas": [{"formula": "Cr5Ge3", "space_group": "I4/mcm", "share_of_atoms": 0.4, "formation_energy_eV_per_atom": -0.012, "structure_is_from": "the Materials Project"}, {"formula": "Co2FeGe", "space_group": "Fm-3m", "share_of_atoms": 0.325, "formation_energy_eV_per_atom": -0.205, "structure_is_from": "the Materials Project"}, {"formula": "Fe9Co7", "space_group": "Pm-3m", "share_of_atoms": 0.2, "formation_energy_eV_per_atom": -0.205, "structure_is_from": "the Materials Project"}, {"formula": "Fe3Ge", "space_group": "Pm-3m", "share_of_atoms": 0.075, "formation_energy_eV_per_atom": -0.075, "structure_is_from": "the Materials Project"}], "energy_above_that_mixture_meV_per_atom": 166}, "measured": ["Measured on CoFeCrGe (F-43m): saturation moment per atom 0.7625 μB (polycrystal, 1.8 K, VSM)."], "notes_on_the_results": {"notes": ["The crystal's relaxation began in space group F-43m with 4 atoms in the primitive cell, and didn't keep that symmetry.", "The formation energy is relative to antiferromagnetic bcc Cr, ferromagnetic bcc Fe, ferromagnetic fcc Co (lower in r²SCAN than its usual form) and diamond Ge.", "Against the structure on which the magnetic orders were first compared, the lowest one's relaxation strains the crystal by up to 7.4% and shifts atoms by up to 0.04 Å."]}, "run_times": {"relaxation_and_ground_state": ["r²SCAN single point, 21 runs: from 3 s (4 atoms, 1,024 k-points, light settings) to 3.8 min (8 atoms, 2,916 k-points, spin-polarised) on 4 vCPUs, summing to 18 min.", "r²SCAN single point, 2 runs (8 atoms, 2,916 k-points, spin-polarised): 34 to 40 s each on one H100 GPU.", "r²SCAN relaxation, 9 runs (spin-polarised): from 23 s (4 atoms, 9×9×9 k-mesh, 2 steps) to 14 min (8 atoms, 392 k-points, 8 steps) on 4 vCPUs, summing to 32 min.", "r²SCAN relaxation (4 atoms, 17×17×17 k-mesh, spin-polarised, 4 steps): 54 s on 16 vCPUs (Intel Xeon).", "r²SCAN relaxation (8 atoms, 392 k-points, spin-polarised, 2 steps): 8 s on one H100 GPU.", "r²SCAN single point with band energies (8 atoms, 2,916 k-points, bands at 405 k-points, spin-polarised): 39 s on one H100 GPU.", "Together these used 3.6 vCPU-hours and 2.0 min of an H100."]}}